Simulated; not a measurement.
{"material": "amorphous Si₄O₅N₂", "defect": "interstitial H", "method": "These results are calculated by density functional theory, in the hybrid HSE06 unless a key names another functional. The film is modelled by 6 periodic cells, with no surface, which were chosen from 32 for a low energy, a wide gap and few dangling bonds. First learned NEP potentials quenched them from the melt at about 4 K/ps and a chosen density, with springs against gas molecules, and the learned PET-MAD-S 1.6 annealed those. r²SCAN then aged each by keeping whichever of over 100 local disturbances lowered it, and r²SCAN+rVV10 relaxed it to zero stress. Plain r²SCAN then relaxed its atoms once more. Each site is a random hollow of a cell. The film only relaxes about the defect, and isn't melted or annealed with it, so an impurity that was there during growth may be bonded otherwise. The search can move the defect by a bond or more, and to another place at each charge. Our plane-wave PAW DFT code relaxed each charge at fixed volume and spin, first in r²SCAN (500 eV) from distorted starts and from the neighbouring charges' structures, and then in HSE06 (450 eV) from the best of those, at the k-point (¼, ¼, ¼), with Γ too for the band edges. Spin–orbit coupling and zero-point motion are left out. Charged cells have Kumagai and Oba's correction, and vertical levels that of Gake et al., both in our own code, with the film's dielectric constants from perturbation theory in r²SCAN, at Γ in one to three of its cells.", "known_error": "In our tests, mostly on vacancies, H and main-group guests in oxides and nitrides, a site's thermodynamic level in HSE06 moved by 0.05 eV in VASP at the same structures (root mean square), by 0.2 in a cell four times as large, and by 0.2 with 60% more starts, which moved a mean of six sites by 0.1. Most hardly moved, and a few by 1 eV or more. Those starts moved HSE06's vertical levels by 0.4 eV, and formation energies in both HSE06 and r²SCAN by 0.2, apart from two sites in Si₃N₄. Where we compared them, HSE06's gaps of such cells lay from about 1.5 eV under measured ones (SiO₂ and AlN) to about 1 over (Nb₂O₅), so whether a level near an edge is in a real film's gap isn't settled.", "check_against_measurements": "We found no measured level of an identified defect in an amorphous nitride. In HSE06, eleven vertical levels in amorphous oxides were 0.9 eV from measured absorption, photoemission and detrapping energies (root mean square), which misses our bar of 0.6, though an absorption also has the attraction that these leave out. The error in a change was 1.2 eV, against 2.1 for predicting none. HSE06's thermodynamic levels in two silicate glasses failed against redox potentials in melts: under 80% of pairs were in order, and changes were worse than predicting none. A melt compensates each charge and these cells don't, and the errors follow the defect's charge, by about 1 eV for each unit.", "warnings": ["Some of these results are doubtful; see the notes after them."], "definitions": "A level is the Fermi level at which two relaxed charges are equal in energy, whatever barrier lies between them. A vertical level keeps the atoms of its first charge, and has no attraction between electron and hole. Each method's edges are its own highest filled and lowest empty levels of the same cell with nothing added. They can be tail states, and they and the film's own traps can lie on the miscoordinated atoms that a fast quench leaves. U is the level at which a charge gains an electron less that at which it loses one. It is given only at sites where every carrier is on or beside the defect, so its mean needn't be the difference of the mean levels. A carrier counts as spread if under about half of it lies in a sphere of 15 atoms' volume. So small a cell can't hold a shallow, hydrogen-like state. A state with no unpaired electron is spin-restricted. Each method has its own state of each charge, which is the lowest that it found, except that one with a spread carrier has to be 0.7 eV lower to count, and one with a carrier trapped elsewhere 0.5 eV. Charges that weren't tried can be lower, as the film itself can trap further carriers. A bond is any contact within 0.45 Å of the covalent radii's sum that no third atom bridges at over 80°. Formation energies have the Fermi level at the method's own valence edge, and exchange atoms with H₂ molecules. They leave out what the glass itself gained, where undoing the defect shows a gain. An atom's spin or share is that in its Voronoi cell.", "charges_tried": ["+1", "0", "−1"], "site": "1 of 6", "place_angstrom": [8.72, 0.09, 2.75], "the_host_cells_atoms_by_number_of_bonds_in_r2scan": {"N": {"3": 20}, "O": {"2": 50}, "Si": {"4": 40}}, "structure_before_relaxing_made_from_the_r2scan_host": {"lattice_angstrom": [[11.574, -0.04, 0.203], [-0.044, 11.236, -0.075], [0.204, -0.074, 11.599]], "positions_angstrom": {"N1": [2.67, 6.9, 1.96], "N2": [1.54, 3.91, 9.04], "N3": [3.67, 4.65, 10.01], "N4": [10.98, 0.37, 2.3], "N5": [0.62, 5.3, 3.11], "N6": [0.27, 7.25, 7.81], "N7": [1.15, 5.14, 0.28], "N8": [6.5, 8.74, 4.16], "N9": [10.29, 5.96, 1.54], "N10": [2.75, 3.07, 4.61], "N11": [1.92, 1.65, 2.44], "N12": [7.87, 10.14, 11.27], "N13": [1.7, 2.28, 6.72], "N14": [1.36, 7.11, 5.52], "N15": [8.42, 1.54, 7.54], "N16": [3.26, 4.47, 2.18], "N17": [1.49, 9.8, 2.0], "N18": [11.43, 2.34, 4.51], "N19": [8.1, 7.32, 2.9], "N20": [2.43, 0.16, 0.03], "O21": [5.03, 6.6, 9.18], "O22": [5.14, 10.23, 11.0], "O23": [9.09, 9.21, 4.62], "O24": [10.49, 8.68, 2.41], "O25": [7.11, 7.86, 7.9], "O26": [2.79, 9.64, 9.6], "O27": [0.71, 4.52, 5.67], "O28": [4.56, 1.7, 6.12], "O29": [4.95, 10.43, 5.58], "O30": [8.1, 6.98, 5.73], "O31": [11.71, 1.29, 11.48], "O32": [6.52, 8.1, 10.41], "O33": [8.93, 1.25, 0.52], "O34": [4.67, 2.24, 2.72], "O35": [6.33, 2.94, 8.44], "O36": [5.36, 6.6, 2.75], "O37": [9.65, 4.29, 3.81], "O38": [0.66, 7.75, 0.39], "O39": [8.67, 1.97, 4.79], "O40": [6.57, 4.82, 10.17], "O41": [9.39, 6.57, 8.12], "O42": [7.19, 5.27, 7.56], "O43": [3.96, 11.08, 2.03], "O44": [6.07, 8.76, 1.37], "O45": [10.72, 8.95, 6.55], "O46": [6.19, 0.11, 3.42], "O47": [8.95, 7.99, 0.44], "O48": [11.11, 3.14, 2.02], "O49": [4.96, 9.07, 8.33], "O50": [9.83, 3.55, 6.44], "O51": [6.29, 0.99, 0.99], "O52": [2.81, 6.11, 7.8], "O53": [3.79, 3.86, 7.25], "O54": [8.78, 3.76, 8.95], "O55": [-0.03, 10.13, 4.14], "O56": [10.63, 6.48, 5.3], "O57": [3.46, 11.07, 7.55], "O58": [9.87, 8.58, 9.67], "O59": [10.29, 10.28, -0.01], "O60": [2.61, 8.63, 7.2], "O61": [1.62, 1.22, 9.22], "O62": [2.36, 2.65, 11.34], "O63": [7.38, 11.01, 5.55], "O64": [10.97, 2.32, 8.45], "O65": [6.02, 0.39, 7.92], "O66": [7.38, 1.24, 10.1], "O67": [10.99, 6.29, 10.4], "O68": [3.18, 8.76, 0.27], "O69": [9.99, 0.11, 6.04], "O70": [4.81, 6.0, 0.34], "Si71": [4.82, 0.29, 6.83], "Si72": [9.46, 7.47, 1.89], "Si73": [10.55, 7.19, 9.12], "Si74": [10.32, 9.93, 5.36], "Si75": [7.99, 6.66, 7.31], "Si76": [7.72, 0.6, 11.55], "Si77": [11.48, 6.28, 0.26], "Si78": [3.31, 2.71, 6.21], "Si79": [10.71, 4.64, 2.61], "Si80": [1.83, 5.39, 1.9], "Si81": [1.97, 8.3, 1.23], "Si82": [9.33, 9.21, 11.08], "Si83": [0.55, 5.83, 4.74], "Si84": [7.03, 1.47, 8.54], "Si85": [4.16, 6.0, 1.83], "Si86": [5.09, 5.49, 10.39], "Si87": [9.56, 2.81, 7.87], "Si88": [7.22, 4.23, 8.8], "Si89": [0.19, 1.89, 2.67], "Si90": [10.39, 0.54, 0.69], "Si91": [3.44, 9.58, 8.15], "Si92": [3.52, 10.02, 10.98], "Si93": [2.18, 4.1, 10.68], "Si94": [6.43, 7.84, 2.67], "Si95": [6.4, 9.29, 11.47], "Si96": [2.42, 0.09, 1.76], "Si97": [11.45, 9.98, 2.73], "Si98": [1.88, 7.21, 7.16], "Si99": [5.89, 7.92, 8.93], "Si100": [1.03, 2.44, 8.3], "Si101": [5.31, 0.81, 2.28], "Si102": [11.34, 7.48, 6.39], "Si103": [2.99, 4.64, 8.42], "Si104": [8.55, 0.85, 5.99], "Si105": [1.13, 3.0, 5.26], "Si106": [1.7, 1.26, 10.84], "Si107": [8.04, 8.01, 4.49], "Si108": [6.23, 10.35, 4.61], "Si109": [3.19, 2.88, 2.95], "Si110": [9.87, 3.07, 4.88], "H111": [8.72, 0.09, 2.75]}}, "gap_in_hse06_ev": 5.95, "gap_in_r2scan_ev": 4.99, "levels": [{"charges": "+1/0", "above_valence_edge_in_hse06_ev": 3.8, "below_conduction_edge_in_hse06_ev": 2.15, "above_valence_edge_in_r2scan_ev": 3.06, "notes_on_hse06": ["Here a carrier lies mainly on the film's atoms beyond the defect's first neighbours at charge 0, in a trap that the film has anyway or that the defect made."]}, {"charges": "0/−1", "above_valence_edge_in_hse06_ev": 4.48, "below_conduction_edge_in_hse06_ev": 1.47, "above_valence_edge_in_r2scan_ev": 3.81, "notes_on_hse06": ["Here a carrier lies mainly on the film's atoms beyond the defect's first neighbours at charge 0, in a trap that the film has anyway or that the defect made."]}], "vertical_levels": [{"from_charge": "−1", "to_charge": "0", "above_valence_edge_in_hse06_ev": 0.95, "below_conduction_edge_in_hse06_ev": 5.0}], "states_in_hse06": [{"charge": "+1", "unpaired_electrons": 0, "carriers": "on or beside the defect", "lowest_of_the_charges_tried_at_fermi_levels": "below 3.80 eV", "formation_energy_in_hse06_ev": -3.42, "formation_energy_in_r2scan_ev": -2.72, "correction_included_in_hse06_ev": 0.34, "bonds_of_the_added_H": "N at 1.01 Å", "unpaired_electrons_tried_in_either_method": [0], "starts": {"HSE06": 1, "r²SCAN": 30}, "largest_force_ev_per_angstrom": 0.026, "relaxed_positions_of_atoms_that_moved_over_0.15_angstrom": {"N14": [1.8, 6.88, 5.41], "O41": [9.49, 6.76, 7.82], "O45": [10.53, 8.9, 6.6], "O49": [4.85, 8.96, 8.23], "O52": [2.72, 6.25, 7.99], "O53": [3.74, 4.02, 7.21], "O56": [10.78, 6.52, 5.34], "O60": [2.45, 8.72, 7.12], "Si102": [10.7, 7.33, 6.72], "H111": [2.31, -3.66, 4.92]}}, {"charge": "0", "unpaired_electrons": 1, "carriers": "some trapped elsewhere in the film", "lowest_of_the_charges_tried_at_fermi_levels": "above 3.80 eV and below 4.48 eV", "formation_energy_in_hse06_ev": 0.39, "formation_energy_in_r2scan_ev": 0.34, "bonds_of_the_added_H": "N at 1.01 Å", "atoms_with_most_spin": [{"atom": "Si73", "spin": 0.65, "from_the_added_atom_angstrom": 5.3, "bonds": "O at 1.61, O at 1.68, N at 1.76 Å"}], "other_minima": [{"uncorrected_energy_over_this_in_hse06_ev": 2.22, "unpaired_electrons": 1, "carriers": "on or beside the defect"}], "unpaired_electrons_tried_in_either_method": [1], "starts": {"HSE06": 2, "r²SCAN": 37}, "largest_force_ev_per_angstrom": 0.032, "relaxed_positions_of_atoms_that_moved_over_0.15_angstrom": {"N6": [-0.01, 6.91, 7.74], "N7": [1.26, 5.13, 0.41], "N8": [6.49, 8.85, 3.91], "N14": [1.76, 6.84, 5.51], "N19": [8.08, 7.4, 2.72], "O23": [9.07, 8.93, 4.83], "O25": [6.65, 7.7, 7.44], "O28": [4.52, 1.78, 6.28], "O29": [4.93, 10.54, 5.45], "O30": [7.59, 6.69, 5.26], "O32": [6.59, 8.29, 9.99], "O38": [0.74, 7.76, 0.62], "O41": [9.09, 6.96, 7.28], "O42": [7.12, 5.15, 7.44], "O44": [6.04, 8.64, 1.07], "O46": [6.27, 0.24, 3.36], "O49": [4.64, 8.94, 8.14], "O52": [2.59, 6.25, 8.09], "O53": [3.68, 4.04, 7.25], "O56": [10.74, 6.56, 5.25], "O57": [3.34, 11.01, 7.41], "O60": [2.1, 8.69, 7.31], "O67": [11.41, 6.36, 10.52], "Si73": [10.5, 6.96, 9.33], "Si75": [7.6, 6.56, 6.85], "Si77": [11.64, 6.3, 0.43], "Si81": [2.09, 8.33, 1.34], "Si91": [3.16, 9.57, 8.09], "Si94": [6.43, 7.9, 2.45], "Si95": [6.42, 9.29, 11.22], "Si98": [1.61, 7.15, 7.21], "Si99": [5.69, 7.89, 8.71], "Si102": [10.54, 7.31, 6.67], "Si103": [2.89, 4.73, 8.5], "Si107": [7.91, 7.97, 4.32], "H111": [2.24, -3.64, 5.08]}}, {"charge": "−1", "unpaired_electrons": 0, "lowest_of_the_charges_tried_at_fermi_levels": "above 4.48 eV", "formation_energy_in_hse06_ev": 4.86, "formation_energy_in_r2scan_ev": 4.14, "correction_included_in_hse06_ev": 0.34, "bonds_of_the_added_H": "Si at 1.52 Å", "unpaired_electrons_tried_in_either_method": [0], "starts": {"HSE06": 1, "r²SCAN": 21}, "largest_force_ev_per_angstrom": 0.018, "relaxed_positions_of_atoms_that_moved_over_0.15_angstrom": {"N17": [1.42, 10.02, 2.01], "O24": [10.36, 8.87, 2.37], "O26": [2.82, 9.47, 9.71], "O68": [3.06, 8.82, 0.56], "Si81": [1.8, 8.28, 1.55], "Si92": [3.46, 9.92, 11.12], "H111": [0.97, -3.35, 2.8]}}], "notes_on_the_results": {"warnings": ["HSE06 often shares a hole between two O in silica, as at five of our six sites of Al there, where spin resonance finds it on one."]}}